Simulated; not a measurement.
{"formula": "Ca(HSeO3)2·H2O", "space_group": "P-1", "property": "Seebeck coefficient against doping and temperature", "of": {"carriers": "holes"}, "method": {"name": "Boltzmann equation at a constant relaxation time, on HSE06's bands with spin–orbit coupling, as our own script fitted them to its levels and r²SCAN's", "program": "The DFT code and BoltzTraP2 26.3.1", "known_error": "In our only tests with gaps over 1 eV in r²SCAN, on three oxides and TiCoSb, whose gaps reach 2.2 eV, it fell short of all 14 measured coefficients, typically by a third."}, "notes": ["BoltzTraP2 interpolated the bands from 204 k-points that symmetry leaves distinct, and misses further points near the edges by about 1 meV.", "Each mass is that of one parabolic band with as many holes and the same conductivity or Seebeck coefficient.", "The values without an axis are for grains of all orientations side by side. In so low a symmetry the axes are the conductivity's principal ones, which are found anew at each doping and temperature.", "While one sign of carrier conducts, the coefficient depends on how the relaxation time changes with energy, and not on its length. The second set of values has scattering in proportion to the density of states, which in doped crystals missed measurements by more, nearly always falling short, and sometimes had the wrong sign.", "The highest power factor is sought among the dopings of 10¹⁷ to 10²¹ per cm³ that give the coefficient the carriers' own sign, and leave the Fermi level within 0.5 eV of the gap.", "Doping only moves the Fermi level in the static crystal's bands, which is crude at 10²¹ per cm³. Phonon drag and polarons are left out, and whether the crystal can be so doped or so heated isn't calculated.", "The remaining notes are on the crystal's structure and ground state.", "The gap in r²SCAN is typically 20 to 30% too narrow, by our tests."], "caution": "Some of these results are doubtful; see the notes after them.", "structure": {"cell": {"a": 6.736, "b": 6.946, "c": 7.387, "alpha": 71.78, "beta": 89.44, "gamma": 88.43}, "sites": [["Ca", "2i", 0.1213, 0.2724, 0.4255], ["H", "2i", 0.0139, 0.0438, 0.1546], ["H", "2i", 0.2937, 0.7116, 0.0133], ["H", "2i", 0.3266, 0.9308, 0.8831], ["H", "2i", 0.4658, 0.7404, 0.763], ["Se", "2i", 0.1364, 0.3204, 0.9001], ["Se", "2i", 0.3438, 0.7529, 0.4617], ["O", "2i", 0.0938, 0.579, 0.1493], ["O", "2i", 0.1076, 0.1573, 0.1414], ["O", "2i", 0.1442, 0.1429, 0.7859], ["O", "2i", 0.1904, 0.9155, 0.5214], ["O", "2i", 0.2079, 0.5442, 0.543], ["O", "2i", 0.3953, 0.7989, 0.9346], ["O", "2i", 0.4731, 0.2894, 0.3549]], "relaxed_in": "r²SCAN", "starting_structure": "a calculated one from the Materials Project"}, "values": {"net_doping_per_cm3": [1e+18, 1e+19, 1e+20, 1e+21], "seebeck_coefficient_microvolt_per_K": {"300 K": [738, 540, 341, 138], "600 K": [761, 563, 364, 157], "900 K": [785, 587, 388, 186]}, "seebeck_coefficient_with_scattering_by_density_of_states_microvolt_per_K": {"300 K": [714, 516, 319, 129], "600 K": [780, 581, 383, 188], "900 K": [832, 634, 436, 243]}, "seebeck_coefficient_by_axis_microvolt_per_K": {"best conducting": {"300 K": [742, 544, 345, 143], "600 K": [761, 562, 363, 155], "900 K": [775, 576, 377, 172]}, "second": {"300 K": [732, 533, 334, 127], "600 K": [765, 566, 367, 164], "900 K": [817, 618, 420, 227]}, "third": {"300 K": [725, 526, 328, 130], "600 K": [756, 558, 359, 153], "900 K": [781, 582, 384, 182]}}, "conductivity_over_relaxation_time_1e18_per_ohm_m_s": {"300 K": [0.0031, 0.031, 0.31, 2.7], "600 K": [0.002, 0.02, 0.2, 1.8], "900 K": [0.0016, 0.016, 0.16, 1.4]}, "conductivity_over_relaxation_time_by_axis_1e18_per_ohm_m_s": {"best conducting": {"300 K": [0.0063, 0.063, 0.63, 5.7], "600 K": [0.0043, 0.043, 0.42, 3.8], "900 K": [0.0032, 0.032, 0.32, 2.8]}, "second": {"300 K": [0.0022, 0.022, 0.21, 1.9], "600 K": [0.0014, 0.014, 0.14, 1.2], "900 K": [0.0011, 0.011, 0.11, 1.0]}, "third": {"300 K": [0.00078, 0.0078, 0.077, 0.64], "600 K": [0.00048, 0.0048, 0.048, 0.41], "900 K": [0.00036, 0.0036, 0.036, 0.32]}}, "fermi_level_below_the_valence_band_top_eV": {"300 K": [-0.17, -0.11, -0.05, 0.02], "600 K": [-0.39, -0.27, -0.15, -0.02], "900 K": [-0.61, -0.43, -0.25, -0.06]}, "conductivity_mass_in_electron_masses": {"300 K": [9.1, 9.1, 9.2, 10], "600 K": [14, 14, 14, 16], "900 K": [18, 18, 18, 20]}, "seebeck_mass_in_electron_masses": {"300 K": [6.7, 6.6, 6.5, 5.4], "600 K": [4.0, 4.0, 3.9, 3.3], "900 K": [3.2, 3.2, 3.2, 2.8]}, "highest_power_factor_over_relaxation_time_1e10_W_per_m_K2_s": {"300 K": 5.9, "600 K": 4.7, "900 K": 4.9}, "doping_at_that_power_factor_per_cm3": {"300 K": 6e+20, "600 K": 6e+20, "900 K": 9e+20}, "seebeck_coefficient_at_that_power_factor_microvolt_per_K": {"300 K": 190, "600 K": 204, "900 K": 197}, "gap_of_these_bands_eV": 5.85}, "ground_state": {"method": "r²SCAN", "program": "dft", "energy_above_hull_meV_per_atom": 0, "magnetic_order": "none"}, "notes_on_the_results": {"notes": ["The holes are so heavy that they may hop rather than move in bands, which the calculation assumes.", "The bands are r²SCAN's, corrected by a fit to HSE06's own levels at 40 k-points. Near the edges the fit misses a point that is left out of it by about 4 meV, on average.", "The bands have a gap of 5.85 eV, against a gap of 4.80 eV in r²SCAN with spin–orbit coupling.", "Within 0.3 eV of their top, the valence bands have maxima at the zone-boundary point k = (0, 0.5, 0.5) (one valley) and at the zone-boundary point k = (0, 0, 0.5) (one valley, 0.23 eV lower). Here k is in the reciprocal axes of the conventional cell. Valleys with a barrier of under 15 meV between them count as one."]}, "run_times": {"this_property": ["r²SCAN+SOC single point with band energies, 5 runs (28 atoms, 36 k-points): from 35 s (bands at 10 k-points) to 95 s (bands at 80 k-points) on 16 vCPUs (Intel Xeon), summing to 4.9 min.", "Gaussian-process model of a hybrid's correction to the bands, 3 runs: 1 to 2 s each on 4 vCPUs (AMD EPYC), summing to 5 s.", "HSE06+SOC single point with band energies, 4 runs (28 atoms, 18 k-points, light settings): from 95 s to 3.8 min (both of those: bands at 9 k-points) on 32 vCPUs (Intel Xeon), summing to 9.2 min.", "BoltzTraP2, band interpolation and Boltzmann transport (28 atoms, 14 bands, 204 irreducible k-points): 4 s on 4 vCPUs (AMD EPYC).", "BoltzTraP2, band interpolation and search for valleys (28 atoms, 14 bands, 204 irreducible k-points): 2 s on 4 vCPUs (AMD EPYC).", "Together these used 6.2 vCPU-hours."]}}